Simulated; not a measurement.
{"formula": "Cu3NbSe3S", "space_group": "R3m", "property": "Seebeck coefficient against doping and temperature", "of": {"carriers": "electrons"}, "method": {"name": "Boltzmann equation at a constant relaxation time, on HSE06's bands with spin–orbit coupling, as our own script fitted them to its levels and r²SCAN's", "program": "The DFT code and BoltzTraP2 26.3.1", "known_error": "In our only tests with gaps over 1 eV in r²SCAN, on three oxides and TiCoSb, whose gaps reach 2.2 eV, it fell short of all 14 measured coefficients, typically by a third."}, "notes": ["BoltzTraP2 interpolated the bands from 170 k-points that symmetry leaves distinct, and misses further points near the edges by about 1 meV.", "Each mass is that of one parabolic band with as many electrons and the same conductivity or Seebeck coefficient.", "The values without an axis are for grains of all orientations side by side.", "While one sign of carrier conducts, the coefficient depends on how the relaxation time changes with energy, and not on its length. The second set of values has scattering in proportion to the density of states, which in doped crystals missed measurements by more, nearly always falling short, and sometimes had the wrong sign.", "The highest power factor is sought among the dopings of 10¹⁷ to 10²¹ per cm³ that give the coefficient the carriers' own sign, and leave the Fermi level within 0.5 eV of the gap.", "Doping only moves the Fermi level in the static crystal's bands, which is crude at 10²¹ per cm³. Phonon drag and polarons are left out, and whether the crystal can be so doped or so heated isn't calculated.", "The remaining notes are on the crystal's structure and ground state.", "r²SCAN puts Cu's and Ag's filled d levels too high, so such a compound's gap is typically 0.6 to 1.1 eV too narrow, and can close."], "structure": {"cell": {"a": 7.883, "c": 9.884}, "sites": [["Cu", "9b", 0.1635, 0.8365, 0], ["Nb", "3a", 0, 0, 0.1702], ["Se", "9b", 0.1693, 0.8307, 0.2502], ["S", "3a", 0, 0, 0.9359]], "relaxed_in": "r²SCAN", "starting_structure": "a calculated one from the Open Quantum Materials Database"}, "values": {"net_doping_per_cm3": [1e+18, 1e+19, 1e+20, 1e+21], "seebeck_coefficient_microvolt_per_K": {"300 K": [-608, -410, -218, -72], "600 K": [-694, -496, -300, -119], "900 K": [-738, -539, -342, -151]}, "seebeck_coefficient_with_scattering_by_density_of_states_microvolt_per_K": {"300 K": [-558, -361, -174, -45], "600 K": [-644, -446, -252, -79], "900 K": [-690, -492, -294, -106]}, "seebeck_coefficient_by_axis_microvolt_per_K": {"a": {"300 K": [-607, -410, -218, -72], "600 K": [-694, -496, -300, -120], "900 K": [-738, -540, -342, -152]}, "c": {"300 K": [-608, -410, -218, -72], "600 K": [-693, -495, -299, -118], "900 K": [-736, -538, -340, -149]}}, "conductivity_over_relaxation_time_1e18_per_ohm_m_s": {"300 K": [0.026, 0.26, 2.5, 24], "600 K": [0.024, 0.24, 2.4, 22], "900 K": [0.021, 0.21, 2.1, 19]}, "conductivity_over_relaxation_time_by_axis_1e18_per_ohm_m_s": {"a": {"300 K": [0.027, 0.27, 2.6, 25], "600 K": [0.025, 0.25, 2.5, 23], "900 K": [0.022, 0.22, 2.2, 20]}, "c": {"300 K": [0.024, 0.24, 2.4, 22], "600 K": [0.022, 0.22, 2.2, 20], "900 K": [0.019, 0.19, 1.9, 17]}}, "fermi_level_above_the_conduction_band_bottom_eV": {"300 K": [-0.12, -0.06, 0.01, 0.14], "600 K": [-0.29, -0.17, -0.05, 0.12], "900 K": [-0.49, -0.31, -0.13, 0.09]}, "conductivity_mass_in_electron_masses": {"300 K": [1.1, 1.1, 1.1, 1.2], "600 K": [1.2, 1.2, 1.2, 1.3], "900 K": [1.3, 1.3, 1.3, 1.5]}, "seebeck_mass_in_electron_masses": {"300 K": [2.4, 2.4, 2.4, 2.5], "600 K": [2.4, 2.4, 2.4, 2.2], "900 K": [2.2, 2.2, 2.2, 2.0]}, "highest_power_factor_over_relaxation_time_1e10_W_per_m_K2_s": {"300 K": 14, "600 K": 33, "900 K": 44}, "doping_at_that_power_factor_per_cm3": {"300 K": 3e+20, "600 K": 6e+20, "900 K": 7e+20}, "seebeck_coefficient_at_that_power_factor_microvolt_per_K": {"300 K": -136, "600 K": -158, "900 K": -178}, "gap_of_these_bands_eV": 2.2}, "ground_state": {"method": "r²SCAN", "program": "dft", "energy_above_hull_meV_per_atom": 0, "magnetic_order": "none"}, "notes_on_the_results": {"notes": ["The bands are r²SCAN's, corrected by a fit to HSE06's own levels at 36 k-points. Near the edges the fit misses a point that is left out of it by about 7 meV, on average.", "The bands have a gap of 2.20 eV, against a gap of 1.55 eV in r²SCAN with spin–orbit coupling.", "Within 0.3 eV of their bottom, the conduction bands have minima at the zone-boundary point k = (0.5, 0, 0.5) (3 valleys). Here k is in the reciprocal axes of the conventional cell. Valleys with a barrier of under 15 meV between them count as one."]}, "run_times": {"this_property": ["r²SCAN+SOC single point with band energies, 4 runs (8 atoms, 54 k-points): from 13 s (bands at 35 k-points) to 24 s (bands at 73 k-points) on 16 vCPUs (AMD EPYC), summing to 73 s.", "r²SCAN+SOC single point with band energies, 2 runs (8 atoms, 54 k-points): 23 s (bands at 5 k-points) and 26 s (bands at 6 k-points) on 4 vCPUs (AMD EPYC).", "Gaussian-process model of a hybrid's correction to the bands, 3 runs: 1 to 2 s each on 4 vCPUs (AMD EPYC), summing to 5 s.", "HSE06+SOC single point with band energies, 2 runs (8 atoms, 3×3×3 k-mesh, light settings): 3.1 min (bands at 12 k-points) and 5.0 min (bands at 18 k-points) on 16 vCPUs (AMD EPYC).", "BoltzTraP2, band interpolation and Boltzmann transport (8 atoms, 18 bands, 170 irreducible k-points): 9 s on 4 vCPUs (AMD EPYC).", "BoltzTraP2, band interpolation and search for valleys (8 atoms, 18 bands, 170 irreducible k-points): 4 s on 4 vCPUs (AMD EPYC).", "Together these used 2.6 vCPU-hours."]}}